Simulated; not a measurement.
{"property": "core-level binding energies and their shifts (XPS)", "surface": "bare W(110)", "species": "WOCl4 (tetrachlorooxotungsten), after a reaction on the surface. It is split into ClOW (bonded to the surface's W) and 3 × Cl (bonded to the surface's W). Within the adsorbate 3 W–Cl bonds opened.", "structure_from": "r²SCAN+rVV10 in our DFT code relaxed it, after a search with a learned potential. That search was for the whole adsorbate and met this product on the way, so other products may lie lower, and the barrier to it wasn't calculated. In that functional it lies at -7.85 eV from the clean slab and the free adsorbate.", "series": ["Core levels of the products of the adsorption of compounds of W on bare W(110), changing the ligands", "Core levels of the products of the adsorption of WOCl4 on the close-packed faces of bare metals, changing the metal", "Core levels of the products of the adsorption of WOCl4 on the metals, nitrides and oxides that meet in selective deposition, changing the surface"], "slab": "The slab was cut from the bulk crystal, with 4 atomic layers. The lowest 2 are held at the bulk's places. Here its cell has 65 W, O and 4 Cl in all, on 1.13 nm², which makes 0.88 of the added species per nm².", "definition": "A binding energy is the energy that takes one electron out of that atom's core shell, with the other electrons relaxed and the nuclei held, as in the main line of an X-ray photoelectron spectrum (XPS). It counts from the Fermi level. For a shift from a gas, the clean face's work function is added. A shift is this line less the other, so that a positive one is a higher binding energy. Its initial-state part is the change in the depth of the shell's Kohn–Sham level without a hole, and its final-state part is the rest, which is negative where the hole is better screened. Satellites, multiplets and vibrations are left out.", "method": "Plane-wave PAW DFT in VASP 6.6.1, in r²SCAN, RPBE and PBEsol, all on that one structure, with a cutoff of 450 eV, real-space projectors, Gaussian smearing of 0.15 eV, a Γ-centred 3×3 mesh, and the Coulomb kernel cut off across the vacuum. The PAW files are W_sv_GW, O and Cl_GW. Each energy is the difference of two self-consistent total energies, with and without the hole (ΔSCF). The hole is spherical and has no spin, and the rest of the core is frozen. The runs have no spin. The electron goes to the Fermi level. Our own classical correction, for a charge and its mirror image with the calculated dipole, takes out the repulsion of the hole's periodic images. Charges are Bader's, from critic2, and count the hole's own. They're only a rough guide to a shift, since a hole makes its atom's basin swell, and the border between two atoms of one element moves easily. So a species' gain of Bader electrons overstates what the hole draws from the slab, most of all where its atom is bonded to the surface. A bond here is a distance within about 0.4 Å of the sum of two covalent radii.", "scale": "The calculation gives only differences, so each functional is made to match one measured line of each element, which no shift depends on: W 4f7/2 at 31.4 eV from the Fermi level in tungsten (as given by the X-Ray Data Booklet); Cl 2p3/2 at 207.39 eV in HCl gas (as given by Beach, 1985); O 1s at 539.9 eV in H2O gas (as given by Ozaki et al., 2016).", "known_errors": "Our lab check was on faces of metals, clean and with atoms or small molecules. r²SCAN missed 19 measured shifts of the substrate's own top atoms by 0.07 eV on average, or 20% of their mean size (RPBE by 0.06 eV and PBEsol by 0.06 eV), and by 0.1 at most, and had the right sign in 15 of the 15 of 0.2 eV or more. It missed 34 binding energies by 0.20 eV on average, or 0.05% (RPBE by 0.26 eV and PBEsol by 0.27 eV), and by 0.7 at most. In a change of those from one species or surface to another it missed by 0.29 eV, or 23% of the changes' mean size. That met our own marks. It had no case like this one, with such a species on this sort of substrate, so these values' errors may be larger. A transition metal's own line in a compound is less sure: r²SCAN missed 6 measured shifts of Ti, Cr, Fe and Co between gases by 0.45 eV on average, or 18% (HSE06 by 0.30 eV). On the molecules by which we chose the PAW files, r²SCAN's shifts differed on average from those of all-electron PySCF, whose whole core relaxes, by 0.07 eV for W (1%; 4 molecules; 0.03 eV in the final-state part alone), 0.09 eV for Cl (3%; 7 molecules; 0.03 eV in the final-state part alone) and 0.03 eV for O (2%; 8 molecules; 0.05 eV in the final-state part alone). In tests on Al, Cu or Ru, a line moved by 0.02 eV on average and 0.07 at most with the holes twice as far apart, at the same coverage (6 holes, in PBEsol); by 0.01 eV on average and 0.02 at most with a finer k-mesh (6 holes, in PBEsol); by 0.04 eV on average and 0.14 at most with a cutoff of 600 eV and exact projectors (6 holes, in r²SCAN). At the top of a tall species the holes' distance moved one by 0.11 eV. No thicker slab of a metal was tested. No shift of a surface species from a free molecule was checked against measurements, and such a one also has the error of the face's vacuum level. The lines are for this coverage, and include the field of the species in the other cells. In three PBEsol tests outside metals, a quarter of the coverage moved a line by 0.14 to 0.37 eV, or 14 to 27% of the species' change to the vacuum level. A line also depends on its structure: bonds 0.02 Å shorter moved one molecule's Hf 4f by 0.22 eV.", "substrate": {"about": "Its own lines are of a hole in a supercell of 64 atoms of the bulk crystal, at the slab's calculated lattice. The scales' crystals have lattices of their own, so even a pure metal's line can differ a little from the one that sets its scale.", "binding_energy_eV": {"W 4f7/2": {"r²SCAN": 31.39, "RPBE": 31.39, "PBEsol": 31.39}}, "clean_face's_work_function_eV": {"r²SCAN": 4.92, "RPBE": 4.68, "PBEsol": 4.92}, "work_function_with_the_species_in_r²SCAN_eV": 4.43}, "lines": [{"line": "W 4f7/2", "atom": "W1", "which_is": "W in ClOW, bonded to O and Cl, and to 3 W of the surface", "atoms_like_it_with_itself": 1, "bond_lengths_ang": {"O": [1.87], "Cl": [2.37], "surface W": [2.54, 2.54, 2.97]}, "height_over_the_clean_face's_outermost_heavy_atom_ang": 2.0, "binding_energy_eV": {"r²SCAN": 31.54, "RPBE": 31.49, "PBEsol": 31.5}, "shifts": [{"from": "the substrate's own line", "eV": {"r²SCAN": 0.15, "RPBE": 0.1, "PBEsol": 0.11}, "initial-state_part_in_r²SCAN_eV": 0.28, "final-state_part_in_r²SCAN_eV": -0.13}, {"from": "free WOCl4's W bonded to O and 4 Cl", "eV": {"r²SCAN": -6.43, "RPBE": -6.24, "PBEsol": -6.0}, "initial-state_part_in_r²SCAN_eV": -3.2, "final-state_part_in_r²SCAN_eV": -3.23}], "in_r²SCAN": {"bader_charge_without_and_with_the_hole_e": [0.73, 0.34], "species'_gain_of_bader_electrons_with_the_hole": 1.29, "correction_for_the_hole's_images_already_included_eV": 0.0}}, {"line": "Cl 2p3/2", "atom": "Cl2", "which_is": "Cl, bonded to 3 W of the surface", "atoms_like_it_with_itself": 3, "bond_lengths_ang": {"surface W": [2.49, 2.59, 2.59]}, "height_over_the_clean_face's_outermost_heavy_atom_ang": 1.9, "binding_energy_eV": {"r²SCAN": 199.53, "RPBE": 199.58, "PBEsol": 199.61}, "shifts": [{"from": "free WOCl4's Cl bonded to W", "eV": {"r²SCAN": -1.56, "RPBE": -1.63, "PBEsol": -1.49}, "initial-state_part_in_r²SCAN_eV": 1.03, "final-state_part_in_r²SCAN_eV": -2.59}], "in_r²SCAN": {"bader_charge_without_and_with_the_hole_e": [-0.64, -0.13], "species'_gain_of_bader_electrons_with_the_hole": 0.56, "correction_for_the_hole's_images_already_included_eV": 0.0}}, {"line": "O 1s", "atom": "O3", "which_is": "O in ClOW, bonded to W, and to W of the surface", "atoms_like_it_with_itself": 1, "bond_lengths_ang": {"W": [1.87], "surface W": [1.97]}, "height_over_the_clean_face's_outermost_heavy_atom_ang": 2.2, "binding_energy_eV": {"r²SCAN": 530.02, "RPBE": 530.1, "PBEsol": 530.28}, "shifts": [{"from": "free WOCl4's O bonded to W", "eV": {"r²SCAN": -3.91, "RPBE": -3.88, "PBEsol": -3.68}, "initial-state_part_in_r²SCAN_eV": -1.26, "final-state_part_in_r²SCAN_eV": -2.65}], "in_r²SCAN": {"bader_charge_without_and_with_the_hole_e": [-1.06, -0.73], "species'_gain_of_bader_electrons_with_the_hole": 0.89, "correction_for_the_hole's_images_already_included_eV": 0.0}}, {"line": "Cl 2p3/2", "atom": "Cl4", "which_is": "Cl in ClOW, bonded to W, and to W of the surface", "atoms_like_it_with_itself": 1, "bond_lengths_ang": {"W": [2.37], "surface W": [2.67]}, "height_over_the_clean_face's_outermost_heavy_atom_ang": 2.8, "binding_energy_eV": {"r²SCAN": 199.0, "RPBE": 199.04, "PBEsol": 199.06}, "shifts": [{"from": "free WOCl4's Cl bonded to W", "eV": {"r²SCAN": -2.09, "RPBE": -2.17, "PBEsol": -2.04}, "initial-state_part_in_r²SCAN_eV": 0.22, "final-state_part_in_r²SCAN_eV": -2.31}], "in_r²SCAN": {"bader_charge_without_and_with_the_hole_e": [-0.62, -0.07], "species'_gain_of_bader_electrons_with_the_hole": 0.76, "correction_for_the_hole's_images_already_included_eV": -0.01}}, {"line": "W 4f7/2", "atom": "W5", "which_is": "surface W bonded to 10 W, and to Cl and W of the species", "atoms_like_it_with_itself": 1, "bond_lengths_ang": {"W": "2.69 to 3.23", "species Cl": [2.67], "species W": [2.97]}, "height_over_the_clean_face's_outermost_heavy_atom_ang": 0.1, "binding_energy_eV": {"r²SCAN": 31.42, "RPBE": 31.42, "PBEsol": 31.43}, "shifts": [{"from": "the substrate's own line", "eV": {"r²SCAN": 0.03, "RPBE": 0.03, "PBEsol": 0.04}, "initial-state_part_in_r²SCAN_eV": 0.17, "final-state_part_in_r²SCAN_eV": -0.14}], "in_r²SCAN": {"bader_charge_without_and_with_the_hole_e": [0.26, -0.35], "correction_for_the_hole's_images_already_included_eV": 0.0}}, {"line": "W 4f7/2", "atom": "W6", "which_is": "surface W bonded to 10 W, and to Cl of the species", "atoms_like_it_with_itself": 9, "bond_lengths_ang": {"W": "2.65 to 3.17", "species Cl": [2.59]}, "height_over_the_clean_face's_outermost_heavy_atom_ang": 0.0, "binding_energy_eV": {"r²SCAN": 31.21, "RPBE": 31.22, "PBEsol": 31.23}, "shifts": [{"from": "the substrate's own line", "eV": {"r²SCAN": -0.19, "RPBE": -0.18, "PBEsol": -0.16}, "initial-state_part_in_r²SCAN_eV": 0.0, "final-state_part_in_r²SCAN_eV": -0.19}], "in_r²SCAN": {"bader_charge_without_and_with_the_hole_e": [0.1, -0.46], "range_of_the_like_atoms'_initial-state_shifts_from_this_one_eV": [-0.06, 0.04], "correction_for_the_hole's_images_already_included_eV": 0.0}}, {"line": "W 4f7/2", "atom": "W7", "which_is": "surface W bonded to 10 W, and to W of the species", "atoms_like_it_with_itself": 2, "bond_lengths_ang": {"W": "2.68 to 3.20", "species W": [2.54]}, "height_over_the_clean_face's_outermost_heavy_atom_ang": 0.0, "binding_energy_eV": {"r²SCAN": 31.0, "RPBE": 31.02, "PBEsol": 31.03}, "shifts": [{"from": "the substrate's own line", "eV": {"r²SCAN": -0.39, "RPBE": -0.37, "PBEsol": -0.36}, "initial-state_part_in_r²SCAN_eV": -0.36, "final-state_part_in_r²SCAN_eV": -0.03}], "in_r²SCAN": {"bader_charge_without_and_with_the_hole_e": [0.08, -0.56], "correction_for_the_hole's_images_already_included_eV": 0.0}}, {"line": "W 4f7/2", "atom": "W8", "which_is": "surface W bonded to 10 W, and to O of the species", "atoms_like_it_with_itself": 1, "bond_lengths_ang": {"W": "2.69 to 3.28", "species O": [1.97]}, "height_over_the_clean_face's_outermost_heavy_atom_ang": 0.2, "binding_energy_eV": {"r²SCAN": 31.73, "RPBE": 31.69, "PBEsol": 31.69}, "shifts": [{"from": "the substrate's own line", "eV": {"r²SCAN": 0.34, "RPBE": 0.3, "PBEsol": 0.3}, "initial-state_part_in_r²SCAN_eV": 0.45, "final-state_part_in_r²SCAN_eV": -0.11}], "in_r²SCAN": {"bader_charge_without_and_with_the_hole_e": [0.54, -0.04], "correction_for_the_hole's_images_already_included_eV": 0.0}}], "agreement_of_the_functionals": {"shifts_whose_sign_they_agree_on": 7, "shifts_whose_sign_they_disagree_on": 0, "other_shifts_within_0.1_eV_of_zero_in_one_or_more": 2, "their_mean_span": "0.12 eV, or 7% of the shifts' mean size"}, "clean_face's_top_atoms'_binding_energies_in_r²SCAN_eV": ["W bonded to 10 W, 0.0 Å deep: 31.16", "W bonded to 14 W, 2.2 Å deep: 31.40"], "structure": {"about": "In Å, with z along the outward normal. The atoms with lines are numbered, and the rest of the species and the slab's nearest atoms follow.", "cell_ang": [[10.951, 0.0, 0.0], [-3.65, 10.325, 0.0], [0.0, 0.0, 20.0]], "atoms": ["W1 0.00 0.00 0.00", "Cl2 -6.91 2.94 -0.03", "O3 -1.51 1.08 0.20", "Cl4 1.81 -1.27 0.83", "W5 1.91 -1.35 -1.84", "W6 -5.36 3.79 -1.92", "W7 1.00 1.25 -1.98", "W8 -1.78 1.26 -1.74", "Cl -1.18 4.67 -0.04", "Cl -4.80 -0.47 -0.01", "W -3.55 -1.39 -1.95", "W 0.13 3.80 -1.96", "W -8.19 3.86 -1.95", "W -0.85 -1.36 -1.97", "W -2.71 3.84 -1.93", "W -7.24 1.26 -1.97", "W -4.46 1.22 -1.94", "W -6.34 -1.31 -1.94", "W -0.86 6.43 -1.94", "W 0.06 -0.04 -4.13", "W 1.92 2.55 -4.16", "W -6.30 2.53 -4.12", "W -4.47 5.10 -4.13", "W 2.80 -0.06 -4.12", "W 0.98 -2.63 -4.11", "W -6.33 6.41 -2.00", "W -2.67 -0.06 -4.11", "W -0.84 2.54 -4.12", "W -3.57 2.53 -4.12", "W -3.63 6.41 -1.97", "W 3.70 -2.62 -4.13", "W -7.22 5.10 -4.12"]}, "run_times": ["the ground state of a slab in VASP, in PBEsol and then RPBE and then r²SCAN (70 atoms): 4,341 s on 16 vCPUs (Intel Xeon).", "a core hole of a slab in VASP, in PBEsol and then RPBE and then r²SCAN, 8 runs (70 atoms): 5,212 to 10,409 s each on 16 vCPUs (AMD EPYC)."]}